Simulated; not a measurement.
{"formula": "K2CoCl2F4", "space_group": "C2/m", "property": "band gap", "method": {"name": "HSE06, without phonons or spin–orbit coupling", "program": "dft", "known_error": "In our tests on 44 magnetic insulators of 3d metals, HSE06 missed the measured gap, mostly an edge of absorption, by 0.7 eV on average, and was usually too wide."}, "notes": ["Whether the gap is direct is judged in the zone of the magnetic cell, which is twice as large as the crystal's primitive cell and folds its bands.", "Excitations within a partly filled d shell can absorb light far below this gap.", "The remaining notes are on the crystal's structure and ground state.", "r²SCAN+U can choose the wrong magnetic order, or give one to a crystal that really has none.", "With a U, an order of the d orbitals can distort a crystal far more than it really does."], "structure": {"cell": {"a": 10.149, "b": 6.295, "c": 6.504, "beta": 126.89}, "sites": [["K", "4i", 0.2574, 0, 0.7915], ["Co", "2a", 0, 0, 0], ["Cl", "4i", 0.2729, 0, 0.3166], ["F", "8j", 0.0307, 0.2021, 0.8389]], "relaxed_in": "r²SCAN+U (U = 2.3 eV on Co)", "starting_structure": "a calculated one, made by putting other elements into a structure from the Materials Project or the Crystallography Open Database and relaxing it with the learned potential PET-OMat"}, "values": {"band_gap_eV": 2.68, "gap_type": "direct", "least_direct_gap_eV": 2.68, "sizes_of_the_largest_moments_within_atomic_spheres_μB": {"Co": 1.05}}, "ground_state": {"method": "r²SCAN+U", "program": "dft", "energy_above_hull_meV_per_atom": 129, "band_gap_eV": 1.63, "magnetic_order": "antiferromagnetic"}, "notes_on_the_results": {"notes": ["The remaining notes are on the crystal's structure and ground state.", "The crystal's relaxation began in space group I4/mmm with 9 atoms in the primitive cell, and didn't keep that symmetry."]}, "run_times": {"this_property": ["HSE06 single point with band energies (18 atoms, 24 k-points, bands at 2 k-points, spin-polarised): 53 s on 16 vCPUs (Intel Xeon)."]}}